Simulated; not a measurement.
{"formula": "AsSBr", "space_group": "P2_1/c", "property": "spin–orbit splittings at the band edges", "method": {"name": "r²SCAN with spin–orbit coupling", "program": "dft", "known_error": "In our tests on 11 semiconductors with no atom heavier than tellurium, r²SCAN's split-off energies were typically 5% under the measured ones (in Carrier and Wei, arXiv:cond-mat/0403409), while its gaps are usually too narrow, and its spin splittings have had only one test against measurement (Sakano et al., arXiv:1205.3005)."}, "notes": ["The bands, and so the gap, were made self-consistent with spin–orbit coupling, with no atom moved.", "The crystal has an inversion, which with time reversal keeps every level twofold, so no band's spins are split.", "Coordinates of k are in the reciprocal axes of the conventional cell.", "The remaining notes are on the crystal's structure and ground state.", "The gap in r²SCAN+rVV10 is typically 20 to 30% too narrow, by our tests."], "caution": "The crystal's structure or ground state is in some doubt; see the notes after the results.", "values": {"r²SCAN_gap_without_the_coupling_eV": 2.16, "r²SCAN_gap_with_the_coupling_eV": 2.15, "valence_top_at": "Γ", "conduction_bottom_at": "zone-boundary point k = (0.5, 0, 0)", "valence_spin_splitting_meV": 0, "valence_spin_splitting_coefficient_α_eV_Å": 0, "conduction_spin_splitting_meV": 0, "conduction_spin_splitting_coefficient_α_eV_Å": 0}, "measured": ["Measured on AsSBr (phase not stated): band gap 2.5 eV (thermal gap from conductivity, conductivity versus temperature).", "Measured on AsSBr (phase not stated): band gap 2.5 eV (temperature dependence of conductivity).", "Measured on AsSBr (phase not stated): optical gap 2.67 eV (absorption edge)."], "structure": {"cell": {"a": 8.374, "b": 4.097, "c": 11.89, "beta": 130.19}, "sites": [["As", "4e", 0.2198, 0.3445, 0.3615], ["S", "4e", 0.0807, 0.539, 0.6808], ["Br", "4e", 0.3528, 0.4825, 0.079]], "relaxed_in": "r²SCAN+rVV10", "starting_structure": "a calculated one, made by putting other elements into a structure from the Materials Project or the Crystallography Open Database and relaxing it with the learned potential PET-OMat"}, "ground_state": {"method": "r²SCAN+rVV10", "program": "dft", "energy_above_hull_meV_per_atom": 0, "magnetic_order": "none"}, "notes_on_the_results": {"notes": ["Without the coupling, neither edge is a threefold level that lies clear of the other bands, so no split-off energy is given.", "The remaining notes are on the crystal's structure and ground state.", "The crystal's relaxation moved far from the starting structure."]}, "run_times": {"this_property": ["r²SCAN single point, 2 runs (12 atoms): 9 s (36 k-points) and 27 s (120 k-points) on 4 vCPUs (Intel Xeon).", "r²SCAN single point with band energies (12 atoms, 36 k-points, bands at 93 k-points): 19 s on 16 vCPUs (Intel Xeon).", "r²SCAN single point with band energies, 2 runs (12 atoms, 36 k-points): 13 s (bands at 8 k-points) and 18 s (bands at 30 k-points) on 4 vCPUs (Intel Xeon).", "r²SCAN+SOC single point with band energies (12 atoms, 36 k-points, with a search for the band edges over many further k-points): 18 s on 16 vCPUs (Intel Xeon).", "Together these used 14 vCPU-minutes."]}}